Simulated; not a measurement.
{"formula": "CeNpS4", "space_group": "P4/mmm", "property": "refractive index and optical absorption", "method": {"name": "r²SCAN by independent particles, moved to HSE06's gap, without excitons, local fields, phonons or spin–orbit coupling", "program": "dft", "known_error": "We have no test on magnets, and in our tests on 54 other crystals with direct gaps over 1.2 eV, it missed the refractive index measured below the gap by 3% on average."}, "notes": ["Spin–orbit coupling, which is left out, splits a partly filled f shell, and may change the gap and this spectrum markedly.", "The onsets share the error of HSE06's gap. We have no test on such magnets, and in our tests on four magnetic dioxides of actinides HSE06 missed the measured gap by 0.3 eV on average.", "The remaining notes are on the crystal's structure and ground state.", "r²SCAN leaves the 4f electron of trivalent Ce at the Fermi level, which can make an insulator a metal. A partly filled 4f shell has several states in r²SCAN, and a calculation can end in one that is up to 0.1 eV per atom above the lowest.", "A partly filled 5f shell has several states in r²SCAN, and a calculation can end in one that is up to 0.1 eV per atom above the lowest, with another gap and another ranking of the magnetic orders.", "The ground state's moments on neptunium are the spins alone, without the orbital moments that spin–orbit coupling brings. The real moments on neptunium, and their order, may be quite different, or they may vanish.", "r²SCAN puts the filled 5f levels of neptunium too high and the empty ones too low, so the real gap may be much wider than r²SCAN's.", "With spin–orbit coupling a gap in r²SCAN is usually too narrow, so it needn't be nearer the real one than the gap without.", "r²SCAN can choose the wrong magnetic order, or give one to a crystal that really has none."], "caution": "The crystal's structure or ground state is in some doubt; see the notes after the results.", "structure": {"cell": {"a": 4.613, "c": 6.532}, "sites": [["Ce", "1a", 0, 0, 0], ["Np", "1d", 0.5, 0.5, 0.5], ["S", "4i", 0, 0.5, 0.2538]], "relaxed_in": "r²SCAN", "starting_structure": "a calculated one from the Alexandria database"}, "values": {"refractive_index_at_long_wavelengths": 3.12, "electronic_permittivity": 9.74, "refractive_index_at_589_nm": 4.41, "refractive_index_at_589_nm_by_polarisation": {"across c": 4.34, "along c": 4.58}, "birefringence_at_long_wavelengths": 0.01, "birefringence_at_589_nm": 0.243, "abbe_number": null, "onset_of_direct_absorption_at_1_per_μm_eV": 1.8, "onset_above_band_gap_eV": 0.15, "onset_of_direct_absorption_at_10_per_μm_eV": 1.97, "direct_absorption_at_589_nm_per_μm": 25, "efficiency_of_an_ideal_solar_cell_0.5_μm_thick_by_direct_absorption_percent": 25.0}, "ground_state": {"method": "r²SCAN", "program": "dft", "energy_above_hull_meV_per_atom": 49, "magnetic_order": "antiferromagnetic", "kind_of_order_is_decided_in_this_method": false}, "notes_on_the_results": {"notes": ["Every transition is moved up by 0.72 eV, which makes the least direct gap 1.68 eV, as in HSE06. The band gap in HSE06 is 1.64 eV, and without phonons nothing is absorbed between the two.", "The transition across r²SCAN's least direct gap is forbidden or nearly so: its Kane energy 2|p|²/m is under 0.01 eV. The first transition at that point whose mean Kane energy is 1 eV or more lies 2.66 eV higher.", "The polarisations' onsets lie close together: their spread, from where one reaches 1 per μm to where all do, is 0.03 eV.", "Up to 9 eV, the mean ε₂, smoothed by 0.1 eV, has peaks of 14 at 2.3 eV, 8.5 at 4.6 eV and 11 at 7.9 eV.", "Light of 589 nm lies above the direct gap, so the index there is the real part of a complex one, which we haven't tested and which can change fast with the wavelength. The mean index doesn't rise from 656 nm to 486, where it is 4.17 and 2.84, so it has no Abbe number.", "Sunlight (AM1.5G) offers 24.3 mA/cm² above the band gap of 1.64 eV, of which a film 500 nm thick on a mirror, with no reflection at its front, absorbs 20.3. With only the radiative loss of a perfect absorber with that gap, a film's efficiency would be 25.0%.", "In a magnet one shift for all transitions is crude, and those within an ion's own shell, which colour many such crystals, are missing. With Np, spin–orbit coupling could lower the edge by anything from almost nothing to about 1.2 eV, and no value from this spectrum is corrected for that. If p, d or f levels of Np form a band edge, spin–orbit coupling mixes them, which can brighten a weak or forbidden transition, though not one that parity forbids. r²SCAN misplaces the f levels of Ce and Np, so the transitions from or to them are unreliable.", "The remaining notes are on the crystal's structure and ground state.", "The magnetic order is undecided, since the lowest states are too close to rank with confidence.", "The gap depends on the order: in r²SCAN and on the same k-points, another state, with a net moment of 3.0 μB per formula unit, has a gap that is 0.09 eV narrower.", "Its Ce comes out tetravalent, with no moment, which is doubtful in a compound without N, O, F or Cl: in our tests Ce was trivalent in all 30 such compounds that had a gap and a measured structure, though most of their formulas ask for that. So the real crystal, if it exists, may have moments on Ce, and then a narrower gap or none, whatever the method's usual error."]}, "run_times": {"this_property": ["HSE06 single point with band energies, 2 runs (12 atoms, 36 k-points, bands at 5 k-points, spin-polarised): 4.7 to 5.8 min each on 16 vCPUs.", "PBEsol+U single point, 2 runs (12 atoms, 16 k-points, spin-polarised): 23 to 26 s each on 4 vCPUs (Intel Xeon).", "PBEsol+U search for the lowest filling of the orbitals (12 atoms, 16 k-points, spin-polarised, light settings): 6.3 min on 4 vCPUs (Intel Xeon).", "r²SCAN single point with independent-particle optics, 2 runs (12 atoms, 128 k-points, spin-polarised): 55 s (1 k-point for the optics, 66 empty bands) and 22 min (100 empty bands, k·p interpolation between the k-points) on 4 vCPUs (Intel Xeon).", "Together these used 4.8 vCPU-hours."]}}